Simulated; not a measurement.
{"formula": "Ba2Zr7O16", "space_group": "R-3", "property": "electric field gradients and quadrupole couplings", "method": {"name": "r²SCAN", "program": "dft", "known_error": "In our tests on 74 crystals, 83 quadrupole couplings of various elements lay typically 10% from the measured ones, and within 25% four times in five, though small ones can be far off."}, "notes": ["The gradients are for atoms at rest. Vzz is the tensor's principal value of largest size. A coupling is the size of eQVzz/h, for the isotope's tabulated quadrupole moment Q (Stone, IAEA, INDC(NDS)-0833, 2021). A site's number counts its element's sites in the structure's order.", "The remaining notes are on the crystal's structure and ground state.", "The gap in r²SCAN is typically 20 to 30% too narrow, by our tests."], "structure": {"cell": {"a": 6.479, "c": 27.197}, "sites": [["Ba", "6c", 0, 0, 0.3337], ["Zr", "3a", 0, 0, 0], ["Zr", "18f", 0.0021, 0.3689, 0.8837], ["O", "6c", 0, 0, 0.2342], ["O", "6c", 0, 0, 0.4315], ["O", "18f", 0.0054, 0.2693, 0.9551], ["O", "18f", 0.0132, 0.2889, 0.1374]], "relaxed_in": "r²SCAN", "starting_structure": "a calculated one from the Materials Project"}, "values": {"sites": {"Ba": {"Vzz_1e21_V_per_m2": -10.7, "asymmetry": 0.0, "isotope": "137Ba", "quadrupole_coupling_size_MHz": 61.0, "highest_NQR_line_MHz": 30.5}, "Zr1": {"Vzz_1e21_V_per_m2": -0.55, "asymmetry": 0.0, "isotope": "91Zr", "quadrupole_coupling_size_MHz": 2.34, "highest_NQR_line_MHz": 0.701}, "Zr2": {"Vzz_1e21_V_per_m2": 11.0, "asymmetry": 0.35, "isotope": "91Zr", "quadrupole_coupling_size_MHz": 46.7, "highest_NQR_line_MHz": 13.7}, "O1": {"Vzz_1e21_V_per_m2": 0.175, "asymmetry": 0.0, "Vzz_axis": "along c", "isotope": "17O", "quadrupole_coupling_size_MHz": 0.108, "highest_NQR_line_MHz": 0.032}, "O2": {"Vzz_1e21_V_per_m2": 0.49, "asymmetry": 0.0, "Vzz_axis": "along c", "isotope": "17O", "quadrupole_coupling_size_MHz": 0.3, "highest_NQR_line_MHz": 0.09}, "O3": {"Vzz_1e21_V_per_m2": -0.96, "asymmetry": 0.53, "Vzz_axis": "at 83° to its shortest bond (to Zr)", "isotope": "17O", "quadrupole_coupling_size_MHz": 0.594, "highest_NQR_line_MHz": 0.17}, "O4": {"Vzz_1e21_V_per_m2": -1.9, "asymmetry": 0.75, "Vzz_axis": "at 43° to its shortest bond (to Zr)", "isotope": "17O", "quadrupole_coupling_size_MHz": 1.17, "highest_NQR_line_MHz": 0.324}}}, "ground_state": {"method": "r²SCAN", "program": "dft", "energy_above_hull_meV_per_atom": 34, "magnetic_order": "none"}, "notes_on_the_results": {"notes": ["By Löwdin's projections, O2's p orbital along the axis of Vzz holds 1.67 electrons, and the two across it 1.65 each on average; O3's p orbital along the axis of Vzz holds 1.68 electrons, and the two across it 1.65 each on average; O4's p orbital along the axis of Vzz holds 1.69 electrons, and the two across it 1.67 each on average. These counts move charge from anions to cations, so they compare only between sites with like neighbours, and to about 0.03 electron. In our tests an imbalance of under 0.2 electron followed the gradient poorly."]}, "run_times": {"this_property": ["r²SCAN single point with electric field gradients (25 atoms, 196 k-points): 10 s on 16 vCPUs (AMD EPYC).", "r²SCAN single point (25 atoms, 196 k-points): 14 s on 16 vCPUs (AMD EPYC).", "Together these used 6.4 vCPU-minutes."]}}